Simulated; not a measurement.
{"material": "amorphous Mg₀.₆Hf₀.₄O₁.₄ on 4H-SiC", "family": "amorphous insulators on GaN and silicon carbide", "design": {"channel": "4H-SiC", "host": "Mg", "guest": "Hf", "share": 0.4, "nitrogen": 0}, "what": "one cell of amorphous Mg₀.₆Hf₀.₄O₁.₄", "formula": "Hf19Mg28O66", "method": "Quenched from the melt with the learned potential PET-MAD, which also gave the vibrations, and relaxed with its cell in r²SCAN (our DFT code). The gap with vibrations is from one snapshot, so its difference from the gap at rest is noisy. A gap is at Γ. It passes over one filled level for every 20 anions, and up to as many empty ones that are spread over fewer than ten atoms. The optical permittivity is from r²SCAN in VASP.", "check_against_measurements": {"summary": "Barriers for holes were compared with 18 photoemission values from three groups, mostly of simple oxides on GaN. A change of insulator within one group's values was 0.63 eV off, against 1.03 eV for predicting no change, but among the metal oxides alone it was hardly better than predicting no change. Barriers for electrons failed the same check (1.6 eV off, no better than no change), and oxynitrides, the interface's own dipole and the other properties are unchecked.", "properties": {"barrier for holes": {"bar": "missed, with an error in a change of 0.63 eV, where 0.5 was allowed and predicting no change gives 1.03", "least_change_taken_as_resolved": "0.65 eV"}}, "failed": {"barrier for electrons": "an error in a change of 1.63 eV, against a bar of 0.50 and 1.60 for predicting no change"}}, "caveats": ["The hybrid's gaps of these glasses can miss those of real films by about 2 eV either way. Silica's is 9.9 eV against a measured 8.9 (Afanas'ev and Stesmans, 2000), and MgO's barriers on GaN are 2.3 eV for holes and 0.1 for electrons, against a measured 1.2 and 2.8 (Supardan and colleagues, 2019)."], "caution": "Some of these results are doubtful; see the notes after them.", "quench_ps": 14.4, "partly_crystallised": false, "density_g_cm3": 6.096, "optical_permittivity_zz": 3.383, "gap_ev": {"r2scan": 4.32, "hse06": 5.305, "dielectric_dependent_pbe0": 6.466, "dielectric_dependent_pbe0_with_vibrations": 6.249}, "cations": {"Hf": {"anions_around": 6.053, "median_bond_angstrom": 2.09}, "Mg": {"anions_around": 4.714, "median_bond_angstrom": 2.01}}, "largest_force_left_ev_angstrom": 0.024, "structure_from_learned_potential": {"lattice_angstrom": [[11.154, 0.0, 0.0], [0.0, 11.154, 0.0], [0.0, 0.0, 11.154]], "sites_fractional": [["Mg", 0.3204, 0.4437, 0.9295], ["Hf", 0.6426, 0.7572, 0.7044], ["Hf", 0.3243, 0.1481, 0.2276], ["Hf", 0.8263, 0.4174, 0.0924], ["Mg", 0.1101, 0.0529, 0.7683], ["O", 0.6573, 0.6589, 0.3143], ["O", 0.4172, 0.5799, 0.894], ["O", 0.3239, 0.5333, 0.5613], ["Mg", 0.2137, 0.6308, 0.1599], ["Mg", 0.1915, 0.307, 0.7538], ["O", 0.5957, 0.495, 0.5355], ["O", 0.6241, 0.0507, 0.0728], ["Hf", 0.7792, 0.7811, 0.3757], ["O", 0.4411, 0.2536, 0.5863], ["O", 0.0146, 0.652, 0.8883], ["O", 0.0094, 0.7126, 0.6207], ["O", 0.6823, 0.9249, 0.7533], ["O", 0.8148, 0.0888, 0.8664], ["O", 0.8364, 0.406, 0.5515], ["Hf", 0.1462, 0.7806, 0.8939], ["O", 0.4536, 0.8872, 0.8671], ["Mg", 0.5849, 0.2264, 0.3074], ["Hf", 0.4166, 0.4421, 0.2116], ["Hf", 0.5875, 0.4978, 0.9487], ["O", 0.1757, 0.2807, 0.5777], ["O", 0.9561, 0.2784, 0.144], ["Mg", 0.0592, 0.8613, 0.5467], ["O", 0.4913, 0.0747, 0.3195], ["O", 0.0425, 0.4704, 0.6697], ["Hf", 0.4826, 0.2841, 0.7687], ["O", 0.4049, 0.9719, 0.5752], ["Mg", 0.6052, 0.9867, 0.9061], ["Mg", 0.6962, 0.732, 0.0378], ["O", 0.2805, 0.1489, 0.7646], ["O", 0.6824, 0.3447, 0.0307], ["O", 0.4594, 0.2584, 0.1751], ["O", 0.022, 0.2477, 0.4117], ["Mg", 0.2941, 0.7467, 0.3701], ["O", 0.5218, 0.5624, 0.1071], ["Mg", 0.552, 0.2129, 0.0273], ["O", 0.8513, 0.6254, 0.4351], ["Mg", 0.6944, 0.4179, 0.6556], ["O", 0.468, 0.7241, 0.6725], ["Mg", 0.8911, 0.2811, 0.3079], ["Mg", 0.9815, 0.5868, 0.3111], ["O", 0.0953, 0.521, 0.4344], ["O", 0.6661, 0.2531, 0.7146], ["O", 0.0053, 0.8941, 0.8077], ["O", 0.5093, 0.132, 0.8675], ["Mg", 0.5069, 0.6978, 0.2403], ["Mg", 0.4149, 0.5538, 0.7156], ["O", 0.357, 0.6113, 0.2731], ["O", 0.8749, 0.1357, 0.5804], ["O", 0.5726, 0.4039, 0.3203], ["O", 0.3585, 0.0354, 0.0931], ["O", 0.9328, 0.3879, 0.9486], ["Hf", 0.0233, 0.8722, 0.2287], ["Mg", 0.0997, 0.0854, 0.4171], ["O", 0.0242, 0.226, 0.7478], ["O", 0.2328, 0.6888, 0.7542], ["O", 0.0327, 0.5398, 0.1394], ["O", 0.6938, 0.9336, 0.3189], ["O", 0.1204, 0.0205, 0.2547], ["O", 0.268, 0.7336, 0.0202], ["O", 0.823, 0.8096, 0.9544], ["Mg", 0.9343, 0.2204, 0.8936], ["Mg", 0.1769, 0.3592, 0.4187], ["O", 0.6106, 0.6886, 0.8873], ["Hf", 0.1039, 0.3811, 0.0758], ["Mg", 0.3525, 0.0396, 0.9007], ["Hf", 0.3027, 0.1373, 0.5774], ["O", 0.3325, 0.3686, 0.3502], ["O", 0.469, 0.3532, 0.9527], ["O", 0.6545, 0.0584, 0.5348], ["O", 0.2273, 0.7752, 0.5318], ["O", 0.1371, 0.0186, 0.5829], ["O", 0.9355, 0.9096, 0.408], ["Hf", 0.7034, 0.5066, 0.3959], ["Mg", 0.7483, 0.0467, 0.1894], ["Hf", 0.7374, 0.0963, 0.6904], ["Mg", 0.023, 0.4877, 0.8397], ["O", 0.7826, 0.6465, 0.7026], ["O", 0.2672, 0.4668, 0.1022], ["O", 0.7563, 0.1749, 0.3095], ["Mg", 0.9114, 0.7446, 0.776], ["O", 0.7728, 0.5749, 0.0337], ["O", 0.8837, 0.7445, 0.2218], ["O", 0.136, 0.743, 0.2804], ["O", 0.2666, 0.1366, 0.401], ["O", 0.5469, 0.803, 0.1015], ["O", 0.5749, 0.4547, 0.7723], ["Hf", 0.5397, 0.9474, 0.4448], ["Hf", 0.9818, 0.2923, 0.5877], ["Hf", 0.4434, 0.7411, 0.9652], ["Mg", 0.5028, 0.9595, 0.1723], ["O", 0.2351, 0.9207, 0.8128], ["O", 0.833, 0.4419, 0.2758], ["O", 0.0486, 0.0955, 0.9525], ["O", 0.1554, 0.3923, 0.9069], ["O", 0.3408, 0.3956, 0.7592], ["O", 0.444, 0.8369, 0.3357], ["Hf", 0.9166, 0.9619, 0.9547], ["Hf", 0.328, 0.8351, 0.6761], ["O", 0.0468, 0.8345, 0.0479], ["O", 0.9064, 0.0047, 0.136], ["Hf", 0.1624, 0.5975, 0.5862], ["Mg", 0.0521, 0.123, 0.1276], ["Mg", 0.8011, 0.0547, 0.4343], ["Mg", 0.4382, 0.4146, 0.4903], ["Mg", 0.9036, 0.5724, 0.5903], ["Mg", 0.9318, 0.6797, 0.0471], ["O", 0.6627, 0.8099, 0.5231], ["O", 0.1892, 0.2394, 0.1491]]}, "structure_after_r2scan": {"lattice_angstrom": [[11.279, 0.126, 0.009], [0.126, 11.083, 0.034], [0.009, 0.034, 11.175]], "sites_fractional": [["Mg", 0.3191, 0.4463, 0.9298], ["Hf", 0.6382, 0.7602, 0.7081], ["Hf", 0.3304, 0.1531, 0.2303], ["Hf", 0.8236, 0.4149, 0.0891], ["Mg", 0.1108, 0.0531, 0.7707], ["O", 0.6583, 0.6638, 0.3114], ["O", 0.4152, 0.5815, 0.8899], ["O", 0.3204, 0.5361, 0.5617], ["Mg", 0.2139, 0.6322, 0.1628], ["Mg", 0.1903, 0.31, 0.7528], ["O", 0.593, 0.468, 0.5156], ["O", 0.6253, 0.0535, 0.0754], ["Hf", 0.7807, 0.7812, 0.3795], ["O", 0.4372, 0.2486, 0.59], ["O", 0.0146, 0.6532, 0.8894], ["O", 0.0061, 0.7121, 0.6184], ["O", 0.6813, 0.9259, 0.7583], ["O", 0.821, 0.092, 0.8653], ["O", 0.8394, 0.4028, 0.5658], ["Hf", 0.1455, 0.779, 0.894], ["O", 0.4536, 0.885, 0.8714], ["Mg", 0.5886, 0.2307, 0.2995], ["Hf", 0.4217, 0.448, 0.2087], ["Hf", 0.5849, 0.4974, 0.9395], ["O", 0.1767, 0.2824, 0.5763], ["O", 0.9587, 0.2787, 0.141], ["Mg", 0.0562, 0.863, 0.5477], ["O", 0.4943, 0.0817, 0.3238], ["O", 0.0454, 0.4709, 0.6703], ["Hf", 0.4782, 0.2809, 0.77], ["O", 0.4036, 0.9696, 0.5753], ["Mg", 0.599, 0.9839, 0.9115], ["Mg", 0.6953, 0.7316, 0.0355], ["O", 0.2783, 0.148, 0.7648], ["O", 0.6832, 0.3465, 0.0212], ["O", 0.4591, 0.2607, 0.1699], ["O", 0.0213, 0.2455, 0.4121], ["Mg", 0.2982, 0.7525, 0.3695], ["O", 0.5173, 0.5726, 0.095], ["Mg", 0.5539, 0.2149, 0.0254], ["O", 0.8454, 0.619, 0.4385], ["Mg", 0.6861, 0.4027, 0.6458], ["O", 0.4659, 0.7247, 0.6707], ["Mg", 0.8947, 0.277, 0.3041], ["Mg", 0.973, 0.5769, 0.3109], ["O", 0.0964, 0.5155, 0.4286], ["O", 0.6579, 0.2449, 0.7177], ["O", 0.0064, 0.8945, 0.8089], ["O", 0.5018, 0.1303, 0.8733], ["Mg", 0.5091, 0.7034, 0.239], ["Mg", 0.4048, 0.5581, 0.716], ["O", 0.3627, 0.6151, 0.2724], ["O", 0.8761, 0.1345, 0.5841], ["O", 0.5901, 0.4105, 0.284], ["O", 0.3587, 0.0358, 0.0997], ["O", 0.9319, 0.3908, 0.9475], ["Hf", 0.0233, 0.8697, 0.2308], ["Mg", 0.1037, 0.0855, 0.4173], ["O", 0.028, 0.2265, 0.7489], ["O", 0.2295, 0.6872, 0.7521], ["O", 0.0385, 0.5428, 0.1417], ["O", 0.6925, 0.9328, 0.3188], ["O", 0.1145, 0.018, 0.2598], ["O", 0.2675, 0.7327, 0.0199], ["O", 0.8222, 0.8138, 0.9587], ["Mg", 0.9391, 0.2212, 0.8946], ["Mg", 0.1814, 0.3492, 0.4106], ["O", 0.6096, 0.6869, 0.887], ["Hf", 0.1055, 0.3838, 0.0783], ["Mg", 0.3498, 0.0365, 0.9037], ["Hf", 0.3007, 0.1355, 0.5797], ["O", 0.3432, 0.3697, 0.3499], ["O", 0.4696, 0.3559, 0.9497], ["O", 0.658, 0.0556, 0.5371], ["O", 0.2239, 0.7756, 0.5296], ["O", 0.1392, 0.0178, 0.5837], ["O", 0.9302, 0.9067, 0.4123], ["Hf", 0.7023, 0.5065, 0.3842], ["Mg", 0.7494, 0.0443, 0.1905], ["Hf", 0.7405, 0.093, 0.6928], ["Mg", 0.0234, 0.4892, 0.8401], ["O", 0.7814, 0.6549, 0.7059], ["O", 0.2695, 0.4663, 0.1032], ["O", 0.7585, 0.1758, 0.3084], ["Mg", 0.9104, 0.7484, 0.7775], ["O", 0.779, 0.5777, 0.0397], ["O", 0.8887, 0.7407, 0.2291], ["O", 0.1443, 0.7484, 0.2806], ["O", 0.2648, 0.1435, 0.4016], ["O", 0.5481, 0.8077, 0.1002], ["O", 0.5706, 0.4555, 0.7629], ["Hf", 0.5411, 0.9491, 0.4484], ["Hf", 0.9841, 0.2903, 0.5879], ["Hf", 0.4417, 0.7382, 0.9706], ["Mg", 0.5067, 0.9621, 0.1773], ["O", 0.2353, 0.9182, 0.8137], ["O", 0.84, 0.442, 0.2747], ["O", 0.0522, 0.0931, 0.955], ["O", 0.1557, 0.3926, 0.9094], ["O", 0.3378, 0.3964, 0.7597], ["O", 0.4468, 0.8425, 0.3359], ["Hf", 0.9183, 0.9631, 0.9578], ["Hf", 0.3222, 0.8319, 0.6733], ["O", 0.0467, 0.8326, 0.0499], ["O", 0.9073, 0.0063, 0.1372], ["Hf", 0.1561, 0.5951, 0.5791], ["Mg", 0.0562, 0.1223, 0.1295], ["Mg", 0.8016, 0.0563, 0.4366], ["Mg", 0.427, 0.4098, 0.4997], ["Mg", 0.897, 0.5721, 0.5965], ["Mg", 0.9329, 0.6808, 0.0501], ["O", 0.66, 0.809, 0.5251], ["O", 0.1884, 0.2428, 0.1599]]}, "notes_on_the_results": {"known_limit": "Against 12 measured cases on GaN and SiC, ten of this method's conduction edges were within about 0.8 eV, as often high as low. MgO's was about 3 eV too low, and that of an oxide of Al and Ti 1.5 eV too high. So a change in the barrier for electrons between insulators was no better than predicting none. "}, "run_times": ["r²SCAN and HSE06 on the channel's crystal in our DFT code (8 atoms): 8 s on 16 vCPUs (Intel Xeon).", "melt, quench and vibrations of the glass with PET-MAD, 6 runs (113 atoms): 3,678 to 3,972 s each on 4 vCPUs (AMD EPYC).", "r²SCAN relaxation of the glass in our DFT code, 6 runs (113 atoms): 161 to 482 s each on 16 vCPUs (AMD EPYC, Intel Xeon).", "levels of the glass in our DFT code, once with HSE06 and twice with dielectric-dependent PBE0, 6 runs (113 atoms): 420 to 601 s each on 16 vCPUs (AMD EPYC).", "melt and quench of the insulator on the channel with PET-MAD, 10 runs (288 atoms): 984 to 3,039 s each on 16 vCPUs (AMD EPYC).", "r²SCAN relaxation of the stack in our DFT code, 10 runs (384 atoms): 205 to 358 s each on 16 vCPUs (AMD EPYC, Intel Xeon)."]}